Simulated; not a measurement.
{"series": "Single impacts of an atom at 5 eV on Si(100)-(2×1), with one Br on each dimer atom, along the normal, aimed at point 1 of an evenly scattered sequence", "what_changes": "the projectile", "about": "These values are gathered from the members' own records, and the series may have further members that aren't given here. A pair of members is compared in the methods that have both. The methods disagree on it if two put it in opposite orders, each by more than any stated margin, and it's otherwise too close to tell if one is within that margin. Signs are counted likewise. A percentage is null where the mean size is within the margin. Agreement between methods doesn't show that they're right.", "quantities": [{"quantity": "the share of its energy that the projectile takes away, in %", "methods_and_checks": ["Each value is from one trajectory of a neutral atom into a slab at rest, by Born–Oppenheimer dynamics in VASP in the functional that is named. It hasn't been checked against measurements. The periodic cells are small, which can change what leaves and the damage. Such cells were tested against much larger ones with Ar, on a learned potential. Where either cell lost an atom off its top, both lost as many in about 70%. The counts of broken bonds differed by 28% of their mean. Bonds are judged by distance."], "members": [{"member": "H", "note": "Nothing else leaves within 183 fs. No bond is left broken or new. Its own record lists a doubt."}, {"member": "F", "note": "In r²SCAN: The F is reflected, and keeps 1.43 eV (28.5% of its energy). Nothing else leaves within 542 fs. No bond is left broken or new.", "r²SCAN": 28.5}, {"member": "Cl", "note": "In r²SCAN: The Cl is reflected, and keeps 1.36 eV (27.2% of its energy). Nothing else leaves within 483 fs. No bond is left broken or new.", "r²SCAN": 27.2}]}, {"quantity": "the projectile's greatest depth beneath the host's highest atom, in Å", "methods_and_checks": ["Each value is from one trajectory of a neutral atom into a slab at rest, by Born–Oppenheimer dynamics in VASP in the functional that is named. It hasn't been checked against measurements."], "members": [{"member": "H", "note": "Its own record lists a doubt.", "r²SCAN": 3.45}, {"member": "F", "r²SCAN": -2.84}, {"member": "Cl", "r²SCAN": -3.42}]}, {"quantity": "the greatest kinetic energy of any of the slab's atoms, in eV", "methods_and_checks": ["Each value is from one trajectory of a neutral atom into a slab at rest, by Born–Oppenheimer dynamics in VASP in the functional that is named. It hasn't been checked against measurements."], "members": [{"member": "H", "note": "Its own record lists a doubt.", "r²SCAN": 0.53}, {"member": "F", "r²SCAN": 1.73}, {"member": "Cl", "r²SCAN": 2.5}]}, {"quantity": "the potential energy at the step with the greatest force on the projectile, in eV", "methods_and_checks": ["Single points in VASP on structures from one r²SCAN trajectory for each member, counted from the slab at rest and the projectile far away. All the methods share those structures, and what an impact leaves is partly chance, so their agreement doesn't make a jump between members a trend. No such energy has been checked against a measurement."], "members": [{"member": "H", "note": "Its own record lists a doubt.", "r²SCAN": 4.24, "r²SCAN+rVV10": 4.2, "PBEsol": 4.02, "RPBE": 4.45}, {"member": "F", "r²SCAN": 2.39, "r²SCAN+rVV10": 2.32, "PBEsol": 1.61, "RPBE": 2.5}, {"member": "Cl", "r²SCAN": 2.68, "r²SCAN+rVV10": 2.56, "PBEsol": 1.98, "RPBE": 2.82}], "agreement": {"margin": 0.2, "all methods": {"on_each_member's_sign": {"agree": 3, "disagree": 0}, "on_each_pair's_order": {"agree": 3, "disagree": 0}}, "r²SCAN+rVV10 against r²SCAN": {"on_each_member's_sign": {"agree": 3, "disagree": 0}, "on_each_pair's_order": {"agree": 3, "disagree": 0}, "mean_difference": -0.0767, "mean_absolute_difference_as_percent_of_the_mean_size": 2.5, "mean_absolute_difference_in_changes_between_members_as_percent_of_their_mean_size": 4.3}, "PBEsol against r²SCAN": {"on_each_member's_sign": {"agree": 3, "disagree": 0}, "on_each_pair's_order": {"agree": 3, "disagree": 0}, "mean_difference": -0.567, "mean_absolute_difference_as_percent_of_the_mean_size": 18.3, "mean_absolute_difference_in_changes_between_members_as_percent_of_their_mean_size": 30.3}, "RPBE against r²SCAN": {"on_each_member's_sign": {"agree": 3, "disagree": 0}, "on_each_pair's_order": {"agree": 3, "disagree": 0}, "mean_difference": 0.153, "mean_absolute_difference_as_percent_of_the_mean_size": 4.9, "mean_absolute_difference_in_changes_between_members_as_percent_of_their_mean_size": 5.4}}}]}